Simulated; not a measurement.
{"formula": "C12H16CuN2O8", "space_group": "P-1", "property": "effective masses", "method": {"name": "r²SCAN+rVV10 without spin–orbit coupling or phonons, as the bare bands' conductivity masses, averaged over each edge's carriers at 300 K", "program": "The DFT code and BoltzTraP2 26.3.1"}, "notes": ["A carrier's mass is the harmonic mean over directions.", "The distance to the next band is the least at one k-point, among the states within 0.1 eV of the edge.", "A density-of-states mass is that of one band with both spins which would hold as many carriers.", "The moments are held in their order, which a real crystal may have lost at 300 K. Another order, even of nearly the same energy, can halve or double a heavy mass.", "Values are capped at 50 mₑ. A heavier mass is only rough, and the interpolation's noise can make it far too light.", "Coordinates of k are in the reciprocal axes of the conventional cell.", "The remaining notes are on the crystal's structure and ground state.", "r²SCAN binds monovalent Cu in oxides too weakly against divalent Cu and the metal, by about 0.1 eV for each Cu atom in our test against measurement. So it makes Cu₂O unstable against CuO and Cu, though the real one is stable.", "Without a U, the gap in r²SCAN+rVV10 of a compound with moments on an open d shell can be several times too narrow.", "r²SCAN+rVV10 can choose the wrong magnetic order, or give one to a crystal that really has none."], "caution": "Some of these results are doubtful; see the notes after them.", "values": {"electron_mass_mₑ": 19, "electron_masses_by_direction_mₑ": {"at 2° from a": 7.1, "at 10° from the normal to the ab plane": "over 50", "at 21° from b": "over 50"}, "electron_density_of_states_mass_mₑ": 9.2, "effective_density_of_conduction_states_at_300_K_per_cm3": 7e+20, "conduction_bottom_at": "zone-boundary point k = (0.5, 0, 0)", "distance_to_the_next_conduction_band_of_its_spin_eV": 0.71, "distance_to_the_conduction_bottom_of_the_other_spin_eV": 0.68, "hole_mass_mₑ": 22, "hole_masses_by_direction_mₑ": {"at 17° from [110]": 9.6, "at 16° from a": 32, "normal to the ab plane": "over 50"}, "hole_density_of_states_mass_mₑ": 8.3, "effective_density_of_valence_states_at_300_K_per_cm3": 6e+20, "valence_top_at": "zone-boundary point k = (0.5, 0, 0)", "distance_to_the_next_valence_band_of_its_spin_eV": 0.81, "distance_to_the_valence_top_of_the_other_spin_eV": 0.19}, "structure": {"cell": {"a": 6.176, "b": 6.654, "c": 9.219, "alpha": 99.41, "beta": 104.95, "gamma": 109.14}, "sites": [["N", "2i", 0.2277, 0.132, 0.2169], ["H", "2i", 0.0582, 0.9326, 0.6988], ["H", "2i", 0.0677, 0.6596, 0.878], ["H", "2i", 0.137, 0.3452, 0.8496], ["H", "2i", 0.244, 0.7567, 0.055], ["H", "2i", 0.1766, 0.653, 0.5776], ["H", "2i", 0.209, 0.1881, 0.5813], ["H", "2i", 0.3757, 0.3042, 0.8758], ["H", "2i", 0.4674, 0.7888, 0.8501], ["Cu", "1a", 0, 0, 0], ["C", "2i", 0.1381, 0.1279, 0.3347], ["C", "2i", 0.2963, 0.6687, 0.3107], ["C", "2i", 0.2865, 0.1933, 0.4886], ["C", "2i", 0.3707, 0.7179, 0.5993], ["C", "2i", 0.4626, 0.7313, 0.4771], ["C", "2i", 0.469, 0.2106, 0.249], ["O", "2i", 0.0714, 0.5696, 0.2829], ["O", "2i", 0.1712, 0.799, 0.9602], ["O", "2i", 0.2432, 0.2921, 0.9169], ["O", "2i", 0.3956, 0.7244, 0.2126]], "relaxed_in": "r²SCAN+rVV10", "starting_structure": "a measured one from the Crystallography Open Database"}, "ground_state": {"method": "r²SCAN+rVV10", "program": "dft", "energy_above_hull_meV_per_atom": 165, "magnetic_order": "ferromagnetic", "kind_of_order_is_decided_in_this_method": false}, "notes_on_the_results": {"notes": ["Electrons, whose edge lies at the zone-boundary point k = (0.5, 0, 0): 7.08 mₑ at 2° from a, 92 at 10° from the normal to the ab plane and 570 at 21° from b, with a harmonic mean of 19.5. Their density-of-states mass, that of one band with both spins which would hold as many carriers as all their valleys do, is 9.17 mₑ. At the edge's own wavevector, the next band of its spin lies 0.71 eV higher. Among the states within 0.1 eV of the edge, that vertical distance is no smaller. The other spin's edge lies about 0.68 eV higher.", "Holes, whose edge lies at the zone-boundary point k = (0.5, 0, 0): 9.59 mₑ at 17° from [110], 31.6 at 16° from a and 3200 normal to the ab plane, with a harmonic mean of 22.0. Their density-of-states mass, that of one band with both spins which would hold as many carriers as all their valleys do, is 8.29 mₑ. At the edge's own wavevector, the next band of its spin lies 0.91 eV lower. Among the states within 0.1 eV of the edge, that vertical distance falls to about 0.81 eV. The other spin's edge lies about 0.19 eV lower.", "HSE06 puts the valence top at zone-boundary point k = (0, 0, 0.5), so the holes' masses may differ from these.", "HSE06 puts the conduction bottom in the other spin, so the electrons' masses may differ from these.", "The gap of these bands, 1.78 eV, is well under HSE06's, 4.31, but HSE06 can overstate the gaps of such compounds, so either may be the nearer.", "The remaining notes are on the crystal's structure and ground state.", "Its volume ends 6% smaller than in the measured structure from which it began. The calculation leaves out thermal and zero-point expansion.", "The magnetic order is undecided, since the lowest states are too close to rank with confidence.", "The gap depends on the order: in r²SCAN+rVV10 and on the same k-points, another state, with opposed spins and no net moment, has a gap that is 0.07 eV wider."], "on_the_method": {"known_error": "We have no test on magnets or on crystals of molecules or on bands as narrow as its electrons' and holes', whose masses depend strongly on the functional, and whose real carriers often hop as small polarons."}}, "run_times": {"this_property": ["r²SCAN+rVV10 single point with band energies, 4 runs (39 atoms, 126 k-points, spin-polarised): from 32 s (bands at 99 k-points) to 1.8 min (bands at 320 k-points) on 16 vCPUs, summing to 4.2 min.", "BoltzTraP2, band interpolation and Boltzmann transport (39 atoms, 3 bands, 161 irreducible k-points): 3 s on 4 vCPUs (Intel Xeon).", "Together these used 67 vCPU-minutes."]}}